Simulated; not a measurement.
{"formula": "Ag6SiO4(SeO4)", "space_group": "I4_1/amd", "property": "electronic permittivity and Born charges", "method": {"name": "HSE06 perturbation theory, with the ions held, on the structure from r²SCAN", "program": "dft", "known_error": "In our tests of HSE06 on 19 crystals without moments, the electronic permittivity was typically 2% from the measured one, and at worst 35% too low."}, "notes": ["HSE06, or a U, can also open a gap in a crystal that is really a metal, and an insulator's response then doesn't apply to it.", "The indices and the reflectance, at normal incidence, hold well below the gap and above the vibrations, and the polarisability is by Clausius and Mossotti's relation. A single permittivity is a mean over directions, and the single index and the reflectance follow from the mean electronic permittivity. The principal indices are listed lowest first, and the birefringence is their spread.", "Tensors have x along a and y in the plane of a and b, and a Born tensor is that of the atom at its site's listed position, with a row for each direction of the field. An element's sites are numbered in the structure's order.", "The structure's stability wasn't tested in HSE06.", "The remaining notes are on the crystal's structure and ground state.", "r²SCAN puts Cu's and Ag's filled d levels too high, so such a compound's gap is typically 0.8 to 1.5 eV too narrow, and can close."], "caution": "Some of these results are doubtful; see the notes after them.", "values": {"electronic_permittivity": 4.33, "refractive_index": 2.08, "principal_refractive_indices": [2.068, 2.086, 2.086], "birefringence": 0.018, "reflectance_below_the_gap": 0.123, "electronic_polarisability_Å3_per_formula_unit": 28.1, "electronic_permittivity_tensor": [[4.35, 0, 0], [0, 4.35, 0], [0, 0, 4.28]], "born_charges_e": [{"site": "Ag1", "mean": 1.54, "tensor": [[1.4, 0, 0], [0, 1.78, 0], [0, 0, 1.43]]}, {"site": "Ag2", "mean": 1.18, "tensor": [[1.22, 0, 0], [0, 1.17, -0.56], [0, -0.68, 1.16]]}, {"site": "Si", "mean": 2.39, "tensor": [[1.87, 0, 0], [0, 1.87, 0], [0, 0, 3.41]]}, {"site": "Se", "mean": 3.58, "tensor": [[3.84, 0, 0], [0, 3.84, 0], [0, 0, 3.07]]}, {"site": "O1", "mean": -1.71, "tensor": [[-1.61, 0, 0], [0, -2.05, 0.53], [0, 0.32, -1.48]]}, {"site": "O2", "mean": -1.73, "tensor": [[-1.58, 0, 0], [0, -1.6, 0.14], [0, -0.24, -2.02]]}]}, "structure": {"origin_choice": 2, "cell": {"a": 7.024, "c": 18.122}, "sites": [["Ag", "8e", 0, 0.25, 0.111], ["Ag", "16f", 0.2022, 0, 0], ["Si", "4a", 0, 0.75, 0.125], ["Se", "4b", 0, 0.25, 0.375], ["O", "16h", 0, 0.057, 0.4268], ["O", "16h", 0, 0.0577, 0.8231]], "relaxed_in": "r²SCAN", "starting_structure": "a guess, made by putting other elements into another crystal's structure, and relaxing or resizing it with learned potentials"}, "ground_state": {"method": "r²SCAN", "program": "dft", "energy_above_hull_meV_per_atom": 0, "magnetic_order": "none"}, "notes_on_the_results": {"notes": ["The crystal has no gap in r²SCAN, and a separate run found one of 0.81 eV in HSE06.", "Where the gap without exact exchange is narrow or closed, as it is here, HSE06's electronic permittivity can be far off."]}, "run_times": {"this_property": ["HSE06 single point (32 atoms, 3×3×3 k-mesh): 44 s on 16 vCPUs (AMD EPYC).", "HSE06 DFPT permittivity and Born charges with their ground state (32 atoms, 3×3×3 k-mesh): 19 min on 32 vCPUs (AMD EPYC).", "Together these used 10 vCPU-hours."]}}